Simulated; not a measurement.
{"formula": "CsSH", "space_group": "I4/m", "property": "effective masses", "method": {"name": "r²SCAN+rVV10 without spin–orbit coupling or phonons, as the bare bands' conductivity masses, averaged over each edge's carriers at 300 K", "program": "Our DFT code and BoltzTraP2 26.3.1", "known_error": "In our tests against HSE06 with spin–orbit coupling, r²SCAN's mean masses were 8% off for the electrons of 12 semiconductors and 13% off for the holes of nine, which were mostly too light."}, "notes": ["A carrier's mass is the harmonic mean over directions.", "The distance to the next band is the least at one k-point, among the states within 0.1 eV of the edge.", "The remaining notes are on the crystal's structure and ground state.", "The gap in r²SCAN+rVV10 is typically 20 to 30% too narrow, by our tests."], "caution": "The crystal's structure or ground state is in some doubt; see the notes after the results.", "values": {"electron_mass_mₑ": 0.61, "electron_masses_by_direction_mₑ": {"in the ab plane": 0.47, "along c": 1.6}, "electron_density_of_states_mass_mₑ": 0.7, "effective_density_of_conduction_states_at_300_K_per_cm3": 1.5e+19, "conduction_bottom_at": "Γ", "distance_to_the_next_conduction_band_eV": 0.17, "hole_mass_mₑ": 1.5, "hole_masses_by_direction_mₑ": {"in the ab plane": 2.9, "along c": 0.78}, "hole_density_of_states_mass_mₑ": 1.8, "effective_density_of_valence_states_at_300_K_per_cm3": 5.9e+19, "valence_top_at": "Γ", "distance_to_the_next_valence_band_eV": 0.03}, "structure": {"cell": {"a": 8.164, "c": 9.072}, "sites": [["Cs", "4d", 0, 0.5, 0.25], ["Cs", "4e", 0, 0, 0.2317], ["H", "8h", 0.2592, 0.418, 0], ["S", "8h", 0.2519, 0.7415, 0]], "relaxed_in": "r²SCAN+rVV10", "starting_structure": "a calculated one from the Materials Project"}, "ground_state": {"method": "r²SCAN+rVV10", "program": "our DFT code", "energy_above_hull_meV_per_atom": 0, "magnetic_order": "none"}, "notes_on_the_results": {"notes": ["The remaining notes are on the crystal's structure and ground state.", "Only estimates put some other structures of this formula higher, so one may still be lower. They rest partly on a stored DFT result in VASP's r²SCAN, shifted by a fit to the scale of our DFT code's r²SCAN+rVV10, and partly on a structure that a learned potential relaxed, and DFT didn't."]}, "run_times": {"this_property": ["Our DFT code, r²SCAN+rVV10 single point with band energies, 2 runs (12 atoms, 3×3×3 k-mesh): 7 s (bands at 32 k-points) and 8 s (bands at 15 k-points) on 4 vCPUs (AMD EPYC).", "Our DFT code, r²SCAN+rVV10 single point with band energies, 4 runs (12 atoms, 3×3×3 k-mesh): from 8 s (bands at 203 k-points) to 12 s (bands at 320 k-points) on 16 vCPUs (AMD EPYC), summing to 43 s.", "BoltzTraP2, band interpolation and Boltzmann transport (12 atoms, 10 bands, 408 irreducible k-points): 14 s on 4 vCPUs (AMD EPYC).", "Together these used 13 vCPU-minutes."]}}